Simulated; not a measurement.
{"formula": "Ti3Cu4Ga4", "space_group": "Immm", "property": "magnetic ground state among collinear orders", "method": {"name": "r²SCAN", "program": "dft", "known_error": "On metals with no moment on V to Ni or in an f shell in our tests, it told rightly whether a magnet has a net moment or is an antiferromagnet in 4 of 7, gave moments to 7 of 18 that have no magnetic order, and made weak magnets' moments several times too large. Its competing phases and elements may have used any of our builds. Put on one zero, their energies agreed within 0.13 meV per atom in nine of ten, but about one magnetic run in fifty ended in another state."}, "notes": ["The moments are spins alone, and a site's is that within a sphere whose radius is about 0.4 of its atom's shortest bond.", "A label such as Ti2 counts that element's sites, in the structure's order.", "r²SCAN can give a metal moments that are too large, or that the real one lacks, and can choose the wrong order."], "caution": "Some of these results are doubtful; see the notes after them.", "values": {"magnetic_order": "antiferromagnetic", "kind_of_order_is_decided_in_this_method": true, "net_moment_μB_per_formula_unit": 0.0, "site_moments_μB": {"Ti2": [0.51, -0.51]}, "list_of_orders": [{"order": "the ground state's order (spins opposed in all of the Ti2–Ti2 pairs at 4.16 Å, half at 6.24 Å and all at 7.25 Å)", "energy_meV_per_magnetic_atom": -9.3}, {"order": "spins opposed in none of the Ti2–Ti2 pairs at 4.16 Å, all at 6.24 Å and all at 7.25 Å (0.4 μB on Ti)", "energy_meV_per_magnetic_atom": -4.6}, {"order": "spins opposed in none of the Ti2–Ti2 pairs at 4.16 Å, all at 6.24 Å and none at 7.25 Å (0.3 μB on Ti)", "energy_meV_per_magnetic_atom": -4.3}, {"order": "spins opposed in all of the Ti2–Ti2 pairs at 4.16 Å, half at 6.24 Å and none at 7.25 Å", "energy_meV_per_magnetic_atom": -4.1}, {"order": "parallel spins (0.4 μB on Ti)", "energy_meV_per_magnetic_atom": 0}]}, "structure": {"cell": {"a": 2.902, "b": 4.152, "c": 25.887}, "sites": [["Ti", "2a", 0, 0, 0], ["Ti", "4j", 0.5, 0, 0.36], ["Cu", "4i", 0, 0, 0.265], ["Cu", "4j", 0.5, 0, 0.093], ["Ga", "4i", 0, 0, 0.4517], ["Ga", "4j", 0.5, 0, 0.1847]], "relaxed_in": "r²SCAN", "starting_structure": "a calculated one from the Alexandria database"}, "ground_state": {"method": "r²SCAN", "program": "dft", "energy_above_hull_meV_per_atom": 23}, "notes_on_the_results": {"notes": ["By their coarse meshes of k-points, the list's energies can be several meV off.", "Spins are parallel out to 2.90 Å, and opposed in all of the Ti2–Ti2 pairs at 4.15 Å and in all at 5.07 Å. The spins form (011) layers 1.1 to 3.0 Å apart, two up and two down.", "This is the lowest state found from 12 collinear starts. The list's distances and energies, per magnetic atom, are from rougher runs with fewer k-points, on the structure relaxed from parallel spins. With the two compared states relaxed and with the full k-points, this state lies 10.4 meV per magnetic atom below parallel spins. The list leaves out further states, from +1.8 up. The atoms that count as magnetic here are 2/3 of the Ti."]}}